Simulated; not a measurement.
{"formula": "Cs2LiAmBr6", "space_group": "Fm-3m", "property": "magnetic ground state among collinear orders", "method": {"name": "r²SCAN+rVV10", "program": "dft", "known_error": "On compounds of Ce, Yb and the actinides in our tests, it told rightly whether a magnet has a net moment or is an antiferromagnet in 29 of 41, and gave moments to 30 of 43 that have no magnetic order."}, "notes": ["The moments are spins alone, and a site's is that within a sphere whose radius is about 0.4 of its atom's shortest bond.", "The values with spin–orbit coupling rest on a further run, with no atom moved and the spins started along c. All the others leave it out.", "Nearly all the compounds of Am from which the hull is built are copies of like elements' compounds, so a missing competing phase is likelier than usual.", "A partly filled 5f shell has several states in r²SCAN, and a calculation can end in one that is up to 0.1 eV per atom above the lowest, with another gap and another ranking of the magnetic orders. In our tests against measurement, r²SCAN bound trivalent americium too weakly, by about 0.8 eV for each Am atom, and tetravalent by 0.4. So it can make americium divalent where it really isn't.", "The moments on americium are the spins alone, without the orbital moment. In trivalent americium, the usual kind, the orbital moment cancels the spin, so americium may really have no moment.", "r²SCAN puts the filled 5f levels of americium too high and the empty ones too low, so the real gap may be much wider than r²SCAN's, as it was by 1.5 to 2 eV in our tests of three dioxides."], "caution": "Some of these results are doubtful; see the notes after them.", "structure": {"cell": {"a": 11.068}, "sites": [["Cs", "8c", 0.25, 0.25, 0.25], ["Li", "4a", 0, 0, 0], ["Am", "4b", 0.5, 0.5, 0.5], ["Br", "24e", 0.2438, 0, 0]], "relaxed_in": "r²SCAN+rVV10", "starting_structure": "a guess, made by putting other elements into another crystal's structure, with its cell estimated from like compounds, by learned potentials and a fit to DFT's volumes"}, "values": {"magnetic_order": "ferromagnetic", "kind_of_order_is_decided_in_this_method": false, "net_moment_μB_per_formula_unit": 6.0, "magnetisation_T": 0.21, "site_moments_μB": {"Am": 5.83}, "with_spin_orbit": {"sizes_of_spin_moments_μB": {"Am": 5.63}, "net_spin_moment_μB_per_formula_unit": 5.84}, "without_it_on_the_same_k_points": {"sizes_of_spin_moments_μB": {"Am": 5.83}, "net_spin_moment_μB_per_formula_unit": 6.0}, "list_of_orders_from_another_structure_or_filling": [{"order": "parallel spins", "energy_meV_per_magnetic_atom": 0}, {"order": "spins opposed in 1/3 of the Am–Am pairs at 7.79 Å", "energy_meV_per_magnetic_atom": 0.7}, {"order": "spins opposed in all of the Am–Am pairs at 7.79 Å", "energy_meV_per_magnetic_atom": 146}]}, "ground_state": {"method": "r²SCAN+rVV10", "program": "dft", "energy_above_hull_meV_per_atom": 0}, "notes_on_the_results": {"notes": ["By their coarse meshes of k-points, the list's energies can be several meV off.", "The runs in the list of orders had another structure, spin state or filling of the orbitals than the ground state, so their energies don't measure the coupling of its spins.", "The magnetic order is undecided, since the lowest states are too close to rank with confidence. One of them has opposed spins and no net moment, and the values are for another.", "This is the lowest state found from ten collinear starts. The list's distances and energies, per Am, are from rougher runs with fewer k-points, on one structure close to the final one. With the two compared states relaxed and with the full k-points, the best other state lies 0.5 meV per Am higher. In the rougher runs, an opposed order at +0.7 meV per Am has a gap in r²SCAN+rVV10 that is 0.07 eV wider than parallel spins'. In the list, the state at +146 is a metal.", "Parallel spins gain 184 meV per Am on leaving the crystal's symmetry, under which the electrons share a degenerate level's orbitals equally. That comes from filling some of those orbitals rather than others, together with the distortion, and mostly from the filling if the atoms hardly move.", "Spin–orbit coupling, which the search of orders leaves out, splits an f shell's levels by itself, so the real crystal may gain nothing by distorting.", "A distortion to a lower symmetry strains the crystal by up to 1.0% and shifts atoms by up to 0.02 Å, which is averaged out in the structure that is given."]}}